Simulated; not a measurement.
{"material": "amorphous In₆₀Zn₂₇Ga₁₃ oxide", "nominal_atomic_percent": {"Ga": 5.5, "In": 25.37, "O": 57.72, "Zn": 11.42}, "how_its_cells_were_made": "The learned potential PET-MAD-S 1.6 cooled 6 melts of about 100 atoms (starting temperature 2900 to 3300 K) at 65 to 210 K/ps, with its pressure corrected to DFT's, to 45% of their starting temperature, and then to 300 K in a few ps. VASP, in r²SCAN+rVV10 without spin, then relaxed each glass's atoms and volume at 0 K. Springs kept the hot anions from pairing. So fast a quench leaves more disorder than a real glass has, and the composition may really crystallise or unmix.", "cell": "Number 3 of 6. One cell's values scatter about the glass's.", "atoms_in_the_cell": {"Ga": 5, "In": 25, "O": 56, "Zn": 11}, "structure": {"method": "A learned potential's quench, last relaxed in r²SCAN+rVV10 by our DFT code.", "cubic_cell_side_angstrom": 10.798, "positions_angstrom": {"Ga": [[8.65, 2.63, 6.29], [2.89, 6.07, 1.16], [3.17, 0.96, 5.44], [1.86, 2.84, 3.54], [0.78, 0.12, 9.83]], "In": [[1.42, 2.59, 0.64], [5.05, 6.92, 3.97], [1.24, 6.1, 4.29], [5.41, 9.23, 6.86], [5.44, 10.68, 9.77], [3.5, 9.92, 1.62], [2.89, 8.72, 9.34], [6.92, 2.74, 9.15], [6.01, 3.34, 4.87], [9.25, 2.38, 3.39], [1.52, 5.51, 9.12], [10.27, 2.83, 9.27], [8.95, 6.6, 5.26], [4.77, 3.03, 1.22], [10.79, 8.05, 0.01], [0.48, 8.15, 7.21], [0.58, 10.08, 3.5], [8.4, 10.26, 8.48], [5.93, 7.81, 1.09], [8.34, 10.36, 5.21], [0.34, 0.32, 6.58], [10.46, 5.05, 1.73], [6.53, 10.78, 2.18], [3.63, 5.83, 6.73], [8.76, 7.89, 2.39]], "O": [[2.04, 1.04, 3.97], [5.88, 7.64, 5.72], [4.97, 5.13, 5.26], [2.81, 4.33, 7.91], [1.72, 1.83, 9.49], [10.01, 3.26, 5.28], [4.96, 1.83, 8.71], [7.68, 1.84, 4.82], [10.33, 9.27, 1.84], [1.93, 9.95, 0.11], [7.03, 3.11, 7.07], [4.13, 10.0, 8.28], [6.61, 6.41, 10.49], [4.52, 8.96, 10.78], [7.54, 9.22, 1.13], [3.53, 4.7, 0.08], [3.05, 6.97, 4.96], [1.96, 4.14, 4.81], [4.53, 2.15, 5.67], [0.3, 2.94, 2.51], [6.7, 9.04, 8.72], [9.4, 6.64, 0.75], [0.51, 4.3, 10.65], [2.44, 7.22, 7.89], [8.13, 6.52, 7.29], [4.96, 0.81, 0.97], [1.92, 1.7, 6.67], [6.9, 6.8, 2.75], [8.64, 4.03, 1.89], [0.1, 6.5, 6.02], [8.58, 8.52, 4.38], [0.09, 4.28, 7.91], [6.13, 3.79, 10.7], [1.62, 5.52, 2.32], [7.65, 4.94, 4.91], [2.93, 2.63, 2.01], [9.54, 1.53, 7.64], [6.93, 10.74, 6.69], [1.97, 7.1, 10.67], [2.26, 9.03, 2.96], [9.9, 9.8, 9.95], [1.21, 9.93, 8.27], [5.21, 9.34, 2.79], [5.89, 3.55, 2.85], [8.33, 0.88, 2.23], [10.09, 0.54, 4.56], [10.47, 1.38, 0.05], [4.29, 6.8, 2.03], [10.65, 6.99, 8.93], [5.31, 6.01, 8.07], [4.07, 10.18, 5.49], [1.1, 9.39, 5.5], [9.56, 9.6, 6.89], [8.57, 4.08, 9.44], [7.4, 0.8, 9.78], [10.05, 6.34, 3.43]], "Zn": [[9.43, 5.55, 8.27], [7.85, 5.0, 0.26], [7.3, 4.93, 2.93], [6.5, 5.76, 6.44], [9.18, 10.7, 0.79], [6.91, 7.16, 8.74], [0.92, 3.56, 6.33], [3.12, 2.41, 8.24], [2.89, 8.88, 4.82], [5.73, 1.41, 6.95], [5.04, 5.24, 9.8]]}}, "density": {"method": "The volume that VASP's r²SCAN+rVV10 gave after the learned potential's quench.", "known_error": "It was 4% from the measured density (root mean square) in 45 oxide glasses and dense films.", "g_per_cm3": 6.38}, "thermal_conductivity": {"method": "Calculated by the harmonic theory of Allen and Feldman, in r²SCAN+rVV10 without spin, by our plane-wave PAW DFT code. That relaxed the cell's atoms again at its volume, to 0.003 eV/Å, and found its force constants by perturbation theory, at 500 eV and Γ. They were interpolated to 4×4×4 wavevectors, with the long-ranged forces of the Born charges. A mode's diffusivity sums its couplings to the others by the heat flux, and we gave that sum's delta function a Gaussian's standard deviation of 1 meV, which is four spacings of the lower half of the modes. The modes have Bose–Einstein statistics, and the structure is frozen at every temperature. Anharmonicity, the long free paths of sound waves, any electrons' heat and a film's interfaces are left out.", "known_error": "It usually reads low, and it failed its check on films. For about 55 bulk oxide glasses at room temperature, it gave a median 0.8 of the measured value, and 0.65 to 1.1 for eight in ten. About a quarter of those were measured as diffusivities, which we multiplied by our own heat capacities. For 19 oxide and nitride films the median was 0.8 too, but that range was 0.5 to 1.6, and it predicted the changes between one laboratory's films no better than assuming none. In–Zn and In–Ga–Zn oxides read 0.45 to 0.75, and no oxide of Hf or Zr could be checked. Other temperatures are nearly unchecked, and the cold values can be much lower still, as Si₃N₄'s was at 100 K.", "at_300_k_w_per_m_k": 0.778, "along_x_y_and_z_at_300_k_w_per_m_k": [0.793, 0.683, 0.857], "by_temperature_w_per_m_k": {"100 K": 0.455, "150 K": 0.587, "200 K": 0.677, "250 K": 0.737, "300 K": 0.778, "400 K": 0.826, "500 K": 0.852, "600 K": 0.867}}, "dielectric_response": {"method": "Perturbation theory in r²SCAN+rVV10 by our DFT code, on a shifted 2×2×2 mesh, with the ions' part from the harmonic modes at Γ. One soft mode can dominate that part in a cell.", "known_error": "These weren't themselves checked against measurements. In 356 oxide cells both constants were a median 2% above those of a method in VASP, whose static constant erred by about 25% against measured oxides. That one was 1.6 to 1.8 times too high for five of nine films with much La or Zr, and only 0.4 to 0.6 of the four highest measured constants, those of Nb₂O₅, SrTa₂O₆, LaLuO₃ and a bismuth borate.", "electronic_dielectric_constant": 4.41, "static_dielectric_constant": 15.3, "mean_born_charges_e": {"Ga": 2.84, "In": 3.21, "O": -2.11, "Zn": 2.14}}, "notes_on_the_results": {"remarks": ["1 of the 6 melts showed Bragg peaks at first, and ended amorphous only when cooled again, faster."]}, "run_times": ["r²SCAN+rVV10 relaxation, perturbation theory with a field and Allen–Feldman sums in our DFT code (97 atoms): 731 s on 16 vCPUs (AMD EPYC)."]}